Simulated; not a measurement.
{"step": "Ru(CH2CHCHCH2)(PhEt)* → Ru(CH2CHCCH2)(PhEt)* + H*", "covered_by": "NH*, 10 in the cell, or 5.9 a nm²", "abbreviations": {"PhEt": "ethylbenzene, C8H10"}, "face": "Ru(10-15)", "about": "Part of a network of reactions for the thermal atomic layer deposition of Ru on itself. The slab was cut from the crystal at rev-vdW-DF2's lattice (a = 2.711, c = 4.276 Å), and is 7.2 Å thick, with its lowest 50% of atoms held. It has narrow (0001) terraces, between steps of both close-packed sorts. In rev-vdW-DF2's tests of this slab with Cl, CO and an adatom, a finer k-mesh than the energies' moved an energy of adsorption by up to 0.01 eV (0.6%), a wider cell (where the site was the same) by 0.01 eV (0.6%), and more held layers by 0.13 eV (7.0%), where the percentages are of those energies' mean size.", "method": "Plane-wave PAW DFT in our DFT code. rev-vdW-DF2 made the structures and vibrations, from starts that learned potentials proposed, and r²SCAN+rVV10, optB88-vdW and RPBE are single points on those structures. optB88-vdW is close kin to rev-vdW-DF2, so their agreement shows little. RPBE has no dispersion, so it binds large fragments too weakly, to the slab and to each other. A star marks what is adsorbed. Energies are electronic, with no zero-point energy unless they say so. PET-MAD ran with D3 dispersion. The slab is Ru100, with its lowest 50 atoms held, in a cell of 1.69 nm² by 27.5 Å, with a dipole correction. Its k-mesh is 2×2 shifted for structures and 2×2 shifted for energies, which are extrapolated from a Gaussian smearing of 0.2 eV. Each energy had a search for lower electronic states. rev-vdW-DF2's also tested for a magnet, and the other methods have spin only where it found one. In a bond or a structure the slab's atoms are marked (s) and the layer's (l), and z is from the slab's highest atom under the layer alone. Atoms count as bonded within 1.22 times the sum of their covalent radii plus 0.1 Å, and hollows of different stacking aren't told apart. Wavenumbers are with the slab held still, so by the reduced mass the stretch of a bond to one of its atoms is too low, by up to about half where that atom is much the lighter. The layer is held still too, so the stretch of a heavy atom's bond to one of its light atoms can be several times too low. The layer's copies are spectators, and whatever the equation names is added to them. Every structure has that same count, which stay whole on the slab but are arranged anew, and its energy is taken against the layer alone, as its own search arranged it, which needn't be the lowest way. What is added can squeeze the spectators into the rest of a small cell, which can cost more than on a wide face at this coverage. Only a metal atom that is added, bare or in a complex, may bond to spectators, and not if one of its ligands is their like. Any other bond to one counts as another species, and so as another step. Whether such a layer would form, or last at a process's temperature, isn't tested here. Each reactant and product is at its lowest found, in a cell of its own with the whole layer. But Ru(CH2CHCHCH2)(PhEt)* was sought by landing the free molecule, so a lower form may lie behind a barrier. A path may pass through such a form, and the values still count from the given one.", "the_layer_alone_in_rev-vdW-DF2": {"copies_by_their_bonds": {"N to 3 Ru": 8, "N to 4 Ru": 2}}, "search": "The learned potential PET-MAD began 18 scans and 40 guesses with the bonds half made, tried tops in 112 further arrangements of the spectators, and refined the lowest. DFT tried 3 of its lowest paths, and a lower one may exist. Moves between sites, of the spectators too, are taken to be faster than the step.", "known_errors": ["Against 15 barriers of small molecules on Ru, Rh, Ir and NiAl, derived from measurements (three are those of functionals that match molecular beams, one of them RPBE), the mean absolute error was 0.41 eV (46% of the mean size) in rev-vdW-DF2, 0.50 (55%) in r²SCAN+rVV10, 0.35 (39%) in optB88-vdW and 0.16 (18%) in RPBE. On average rev-vdW-DF2 put the 7 from the gas 0.56 eV (77%) too low, the 5 splittings on the surface 0.29 eV (31%) too low and the 3 recombinations 0.28 eV (22%) too high. In rev-vdW-DF2, 29 differences between them of over 0.2 eV (0.87 on average) were 58% off, and 86% had the right sign. So rev-vdW-DF2 missed our pass mark (0.2 eV and 25%, with differences under 50% off and 85% right in sign). RPBE met it. Trends between faces are barely tested. No measured case had a halogen, a precursor or a large ligand, or was on Mo or a silicide.", "In all 26 whole reactions that were checked against tabulated enthalpies (of metal halides, carbonyls and RuO₄), all four methods put the way from the gaseous precursor to the film too far uphill, by a mean 1.6 to 1.9 eV a molecule (47% to 57% of the mean size). Their spread doesn't show this error, and how it's shared among the steps is unknown.", "That check is of clean faces. Among spectators only two values were checked, water's binding among O on Ru and CO's barrier to burning among O on Rh (with 0.44 of a layer, against the measured 0.5), and the mean absolute error was 0.18 eV (20% of the mean size) in rev-vdW-DF2, 0.33 (37%) in r²SCAN+rVV10, 0.18 (21%) in optB88-vdW and 0.27 (30%) in RPBE. These are too few for a pass.", "A lower arrangement may exist. A fragment that is no step's reactant has seldom had such a start.", "Of 161 random states and tops on covered faces, a search twice as long from another seed found one lower by over 0.1 eV for 29 (18%), by 1.12 eV at most, and only a higher one for 25. It found one for 1 of the 2 that had none.", "In 14 random cases with no spin in the narrower cells, VASP's r²SCAN+rVV10 gave the saddles' heights over their two ends within 0.008 eV of this program's on average (1.0% of their mean size), and 0.04 eV at worst."], "outcome": "The top is a saddle that was converged on DFT's forces, with a negative curvature along its mode. DFT relaxations from its two sides gave the structures before and after it. Those could stop at 0.05 eV/Å, so either may be a shelf and no true minimum.", "top_above_the_reactants_eV": {"covered": {"rev-vdW-DF2": 1.67, "r²SCAN+rVV10": 1.74, "optB88-vdW": 1.76, "RPBE": 1.75, "range": "0.09 eV, 5% of their mean size (0.09 eV without RPBE)"}}, "top_above_the_free_molecule_eV": {"covered": {"rev-vdW-DF2": -1.2, "r²SCAN+rVV10": -1.48, "optB88-vdW": -1.19, "RPBE": 1.96, "range": "3.44 eV, 236% of their mean size (0.29 eV without RPBE)", "signs": "differ, but only by RPBE's"}, "clean": {"rev-vdW-DF2": -4.59, "r²SCAN+rVV10": -5.13, "optB88-vdW": -4.37, "RPBE": -1.72}}, "rise_of_the_top_from_the_clean_face_eV": {"rev-vdW-DF2": 3.38, "r²SCAN+rVV10": 3.66, "optB88-vdW": 3.18, "RPBE": 3.69, "range": "0.51 eV, 15% of their mean size (0.48 eV without RPBE)", "signs": "agree"}, "entrance": "PET-MAD pressed the molecule through the layer onto the slab and lifted it off in several ways, and DFT relaxed only the highest point of the lowest one or two, with the height of its centre held and springs that keep its bonds from stretching far, which can raise it. A point whose layer then moved by over 0.8 Å is passed over, so the easiest way in may be lower. It lay 4.0 Å from the slab, and at -0.32 eV against the free molecule in rev-vdW-DF2. So no clear barrier over the gas was seen, but the potential may hide one further in.", "rates": {"about": "By transition-state theory, at kT/h over the highest in free energy of the top and the two sides, with no tunnelling, diffusion or count of equivalent paths. Where two fragments meet, a constant is per site, and is to be multiplied by both coverages. The adsorbate's atoms vibrate harmonically on a rigid slab, with imaginary modes and those under 50 cm⁻¹ raised to that, which understates the entropy of what is loosely bound. They leave out the layer's own vibrations and the entropy of its arrangements. The products apart have no energy here, so no rise to them is counted.", "°C": [200, 300, 400], "forward": {"rev-vdW-DF2_zero_point_change_to_the_top_eV": -0.21, "rev-vdW-DF2_prefactor_over_the_top_at_300_°C_per_s": "1.7e+13", "log10_rate_constant_per_s": {"rev-vdW-DF2": [-2.4, 0.4, 2.4], "r²SCAN+rVV10": [-3.2, -0.2, 1.9], "optB88-vdW": [-3.4, -0.4, 1.7], "RPBE": [-3.3, -0.4, 1.7], "range": [1.0, 0.8, 0.7], "range_without_RPBE": [1.0, 0.8, 0.7]}}, "from_the_gas": {"about": "Of an ideal gas that is trapped at every collision, and then either leaves or takes this step, on 15 sites a nm². It assumes a free way to where the path begins, which may be a ready hole in the layer, so the real chance may be orders of magnitude lower.", "collisions_per_site_and_s_at_10_Pa": [5000.0, 4500.0, 4200.0], "log10_chance_per_collision_if_the_way_in_is_free": {"rev-vdW-DF2": [0.0, 0.0, 0.0], "r²SCAN+rVV10": [0.0, 0.0, 0.0], "optB88-vdW": [0.0, 0.0, 0.0], "RPBE": [-24.3, -20.9, -18.5], "range": [24.3, 20.9, 18.5], "range_without_RPBE": [0.0, 0.0, 0.0]}}}, "in_rev-vdW-DF2": {"apart": {"Ru(CH2CHCHCH2)(PhEt)*": "Ru to 5 Ru; C to 1 Ru (×6)"}, "along_the_path": {"before": {"eV_against_the_top_on_the_structures_mesh": -1.67, "parting_C5–H6_Å": 1.1, "bonded": "Ru to 5 Ru; C to 1 Ru (×6)"}, "top": {"eV_against_the_top_on_the_structures_mesh": 0.0, "parting_C5–H6_Å": 1.75, "bonded": "Ru to 5 Ru; C to 1 Ru (×6); H to 1 Ru"}, "after": {"eV_against_the_top_on_the_structures_mesh": -0.66, "parting_C5–H6_Å": 3.51, "bonded": "Ru to 5 Ru; C to 1 Ru (×6); H to 2 Ru"}}, "at_the_top": {"bonds_to_the_slab_Å": {"Ru1–Ru(s)": [2.55, 2.61, 2.65, 2.69, 2.73], "C2–Ru(s)": [2.21], "C5–Ru(s)": [1.93], "H6–Ru(s)": [1.73], "C7–Ru(s)": [2.16], "C22–Ru(s)": [2.43], "C24–Ru(s)": [2.28], "C26–Ru(s)": [2.19]}, "own_bonds_Å": {"C2–C5": 1.42, "C5–C7": 1.44, "Ru1–C9": 2.17, "C7–C9": 1.49, "C12–C16": 1.54, "Ru1–C19": 2.46, "C16–C19": 1.52, "C19–C20": 1.41, "C20–C22": 1.4, "C22–C24": 1.44, "C24–C26": 1.46, "Ru1–C28": 2.18, "C19–C28": 1.44, "C26–C28": 1.47}, "bader_charge_e": -0.72, "bader_charges_e": {"Ru1": 0.28, "C2": -0.13, "C5": -0.22, "C7": -0.08, "C9": -0.15, "C12": 0.03, "C16": 0.06, "C19": -0.07, "C20": -0.02, "C22": -0.09, "C24": -0.1, "C26": -0.12, "C28": -0.1}, "work_function_eV": {"the_layer_alone": 3.76, "with_it": 3.53}, "wavenumbers_cm-1": "981i 43 65 82 91 108 110 123 135 161 181 196 214 224 235 270 328 332 353 380 383 453 458 469 487 494 500 575 625 637 657 718 726 731 758 773 791 820 844 854 857 885 915 944 962 970 979 995 1012 1034 1046 1108 1122 1138 1152 1218 1231 1276 1288 1316 1353 1354 1355 1383 1404 1408 1426 1440 1441 1452 1466 1567 2892 2933 2935 2942 2958 2973 3005 3006 3007 3011 3020 3022 3032 3036 3089", "to_the_nearest_spectators_Å": ["H21–H(l) 1.73", "H3–H(l) 2.28", "C24–N(l) 2.86"], "structure_Å": "Ru1 0.00 0.00 0.83; C2 3.31 -3.81 1.87; H3 2.39 -4.41 1.91; H4 4.15 -4.25 2.43; C5 3.23 -2.40 1.75; H6 4.80 -1.95 1.10; C7 2.40 -1.25 1.99; H8 2.78 -0.51 2.72; C9 0.93 -1.53 2.07; H10 0.51 -1.44 3.09; H11 0.71 -2.51 1.63; C12 -1.78 0.48 4.91; H13 -2.12 1.48 5.20; H14 -2.43 -0.26 5.40; H15 -0.76 0.34 5.29; C16 -1.82 0.31 3.38; H17 -2.85 0.41 3.01; H18 -1.52 -0.72 3.13; C19 -0.94 1.33 2.67; C20 -1.48 2.63 2.51; H21 -2.54 2.78 2.76; C22 -0.70 3.76 2.31; H23 -1.13 4.74 2.53; C24 0.71 3.63 2.09; H25 1.38 4.45 2.35; C26 1.30 2.29 2.13; H27 2.36 2.25 2.39; C28 0.48 1.17 2.60; H29 0.96 0.50 3.33; Ru(s) 0.61 0.16 -1.70; Ru(s) -0.62 -2.02 -0.90; Ru(s) -1.98 0.28 -0.98; Ru(s) 2.50 -0.36 0.03; Ru(s) 1.22 2.06 -0.05; Ru(s) 3.84 -2.82 -0.03; Ru(s) 0.00 4.44 0.08; H(l) -3.71 2.34 1.56; H(l) 0.15 -4.77 1.71; N(l) 0.20 6.23 1.02"}}, "notes": ["In RPBE the reactant lies above the free molecule at this structure, so barriers and rates from that state mean little there."], "notes_on_the_results": {"doubts": ["Ru(CH2CHCHCH2)(PhEt)* on the clean face has a ring that lies on the slab, and holds its Ru by only one carbon, so it's well on the way to splitting."]}, "run_times": ["a search for a fragment's layers with the learned potential PET-MAD (170 atoms): 4,888 s on 16 vCPUs (AMD EPYC).", "anneals by molecular dynamics, and relaxations with a learned potential, and not DFT (120 atoms): 128 s on one shared H100.", "relaxations with a learned potential, and not DFT (120 atoms): 1 s on one shared H100.", "rev-vdW-DF2 relaxation of a slab in our DFT code, 5 runs (120 atoms): 234 to 548 s each on 16 vCPUs (AMD EPYC, Intel Xeon).", "rev-vdW-DF2 single point on a slab in our DFT code, with a search for lower electronic states, 4 runs (120 to 149 atoms): 82 to 921 s each on 16 vCPUs (AMD EPYC).", "a search for a fragment's poses with the learned potential PET-MAD (129 atoms): 3,362 s on 16 vCPUs (Intel Xeon).", "a search for a step's saddles with the learned potential PET-MAD, 2 runs (129 to 149 atoms): 2,372 to 2,707 s each on 16 vCPUs (AMD EPYC, Intel Xeon).", "a search for a fragment's poses among spectators with the learned potential PET-MAD (149 atoms): 1,539 s on 16 vCPUs (AMD EPYC).", "rev-vdW-DF2 search for a saddle and its ends in our DFT code, with the learned potential PET-MAD choosing the steps (149 atoms): 2,671 s on 16 vCPUs (AMD EPYC).", "r²SCAN+rVV10 single point on a slab in our DFT code, with a search for lower electronic states, 2 runs (120 to 149 atoms): 334 to 482 s each on 16 vCPUs (AMD EPYC).", "optB88-vdW single point on a slab in our DFT code, with a search for lower electronic states, 2 runs (120 to 149 atoms): 61 to 110 s each on 16 vCPUs (AMD EPYC).", "RPBE single point on a slab in our DFT code, with a search for lower electronic states, 2 runs (120 to 149 atoms): 80 to 97 s each on 16 vCPUs (AMD EPYC).", "rev-vdW-DF2 force constants of an adsorbate by finite differences in our DFT code, 5 runs (149 atoms): 1,848 to 3,289 s each on 16 vCPUs (AMD EPYC, Intel Xeon)."]}